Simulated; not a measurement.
{"formula": "CaY2Zn2", "space_group": "Cmcm", "property": "electric field gradients and quadrupole couplings", "method": {"name": "r²SCAN", "program": "dft", "known_error": "In our tests on 74 crystals, 83 quadrupole couplings of various elements lay typically 10% from the measured ones, and within 25% four times in five, though small ones can be far off."}, "notes": ["The gradients are for atoms at rest. Vzz is the tensor's principal value of largest size. A coupling is the size of eQVzz/h, for the isotope's tabulated quadrupole moment Q (Stone, IAEA, INDC(NDS)-0833, 2021). A site's number counts its element's sites in the structure's order."], "caution": "Some of these results are doubtful; see the notes after them.", "structure": {"cell": {"a": 3.627, "b": 26.795, "c": 5.221}, "sites": [["Ca", "4c", 0, 0.1413, 0.25], ["Y", "4c", 0, 0.7711, 0.25], ["Y", "4c", 0, 0.953, 0.25], ["Zn", "4c", 0, 0.3597, 0.25], ["Zn", "4c", 0, 0.5436, 0.25]], "relaxed_in": "r²SCAN", "starting_structure": "a calculated one from the Alexandria database"}, "values": {"sites": {"Ca": {"Vzz_1e21_V_per_m2": 1.28, "asymmetry": 0.23, "isotope": "43Ca", "quadrupole_coupling_size_MHz": 1.26, "highest_NQR_line_MHz": 0.268}, "Y1": {"Vzz_1e21_V_per_m2": 8.56, "asymmetry": 0.14}, "Y2": {"Vzz_1e21_V_per_m2": -1.96, "asymmetry": 0.47}, "Zn1": {"Vzz_1e21_V_per_m2": -0.52, "asymmetry": 0.34, "Vzz_axis": "along b", "isotope": "67Zn", "quadrupole_coupling_size_MHz": 1.52, "highest_NQR_line_MHz": 0.446}, "Zn2": {"Vzz_1e21_V_per_m2": 1.36, "asymmetry": 0.44, "Vzz_axis": "along b", "isotope": "67Zn", "quadrupole_coupling_size_MHz": 4.01, "highest_NQR_line_MHz": 1.16}}}, "ground_state": {"method": "r²SCAN", "program": "dft", "energy_above_hull_meV_per_atom": 73, "magnetic_order": "none"}, "notes_on_the_results": {"notes": ["At Ca, Y1 and Y2, a coarser mesh of k-points may change the gradient by up to a quarter, or by 0.04 × 10²¹ V/m² where it is small."]}, "run_times": {"this_property": ["r²SCAN single point with electric field gradients, 2 runs (10 atoms): 17 s (800 k-points) and 43 s (2,000 k-points) on 16 vCPUs (Intel Xeon)."]}}